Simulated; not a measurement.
{"formula": "Sr2Pt8Ge", "space_group": "Amm2", "property": "electric field gradients and quadrupole couplings", "method": {"name": "r²SCAN", "program": "dft", "known_error": "These runs use's own PAW data, which differ from the ground state's."}, "notes": ["The gradients are for atoms at rest. Vzz is the tensor's principal value of largest size. A coupling is the size of eQVzz/h, for the isotope's tabulated quadrupole moment Q (Stone, IAEA, INDC(NDS)-0833, 2021). A site's number counts its element's sites in the structure's order.", "Spin–orbit coupling is left out, which can move the gradients at and beside Pt. In our tests it moved some heavy elements' by next to nothing, and Bi's in Bi₂Se₃ by over half."], "caution": "Some of these results are doubtful; see the notes after them.", "structure": {"cell": {"a": 4.245, "b": 17.885, "c": 5.524}, "sites": [["Sr", "4d", 0, 0.1217, 0], ["Pt", "2a", 0, 0, 0.4974], ["Pt", "2b", 0.5, 0, 0.1614], ["Pt", "4d", 0, 0.2017, 0.4979], ["Pt", "4e", 0.5, 0.1131, 0.4968], ["Pt", "4e", 0.5, 0.2496, 0.7469], ["Ge", "2b", 0.5, 0, 0.7379]], "relaxed_in": "r²SCAN", "starting_structure": "a guess, made by putting other elements into another crystal's structure, and relaxing or resizing it with learned potentials"}, "values": {"sites": {"Sr": {"Vzz_1e21_V_per_m2": 2.76, "asymmetry": 0.66, "isotope": "87Sr", "quadrupole_coupling_size_MHz": 20.3, "highest_NQR_line_MHz": 3.27}, "Pt1": {"Vzz_1e21_V_per_m2": -12.5, "asymmetry": 0.39, "Vzz_axis": "along a"}, "Pt2": {"Vzz_1e21_V_per_m2": -18.5, "asymmetry": 0.57, "Vzz_axis": "along c (towards a neighbouring Ge)"}, "Pt3": {"Vzz_1e21_V_per_m2": -19.9, "asymmetry": 0.26, "Vzz_axis": "along a"}, "Pt4": {"Vzz_1e21_V_per_m2": -11.9, "asymmetry": 0.65, "Vzz_axis": "at 37° to its shortest bond (to Ge)"}, "Pt5": {"Vzz_1e21_V_per_m2": -16.6, "asymmetry": 0.96, "Vzz_axis": "at 53° to its shortest bond (to Pt)"}, "Ge": {"Vzz_1e21_V_per_m2": -8.63, "asymmetry": 0.54, "isotope": "73Ge", "quadrupole_coupling_size_MHz": 40.9, "highest_NQR_line_MHz": 6.65}}}, "ground_state": {"method": "r²SCAN", "program": "dft", "energy_above_hull_meV_per_atom": 0, "magnetic_order": "none"}, "notes_on_the_results": {"notes": ["By Löwdin's projections in the DFT code, Pt2's d orbitals hold 9.10 electrons, and dxy + dx²−y² − (dxz + dyz)/2 − dz² is +0.21, with z along the axis of Vzz; Pt3's d orbitals hold 8.99 electrons, and dxy + dx²−y² − (dxz + dyz)/2 − dz² is +0.26, with z along the axis of Vzz; Pt5's d orbitals hold 8.96 electrons, and dxy + dx²−y² − (dxz + dyz)/2 − dz² is +0.15, with z along the axis of Vzz. These counts move charge from anions to cations, so they compare only between sites with like neighbours, and to about 0.03 electron. A positive imbalance makes Vzz more positive, but uneven p orbitals, which aren't counted, often outweigh it.", "The gradient at Pt1, Pt2, Pt3, Pt4 and Pt5 is what is left of large parts that cancel.", "At Sr and Ge, a coarser mesh of k-points may change the gradient by up to a quarter, or by 0.04 × 10²¹ V/m² where it is small.", "We haven't compared a gradient at Pt1, Pt2, Pt3, Pt4 and Pt5 with measurement, so the known error doesn't cover it.", "Where the asymmetry is near 1, Vzz's sign and axis say little."]}, "run_times": {"this_property": ["r²SCAN single point with electric field gradients (11 atoms, 936 k-points): 84 s on 4 vCPUs (Intel Xeon).", "r²SCAN single point with electric field gradients on a coarser k-mesh as a check (11 atoms, 432 k-points): 2.1 min on 4 vCPUs (Intel Xeon).", "r²SCAN single point (11 atoms, 432 k-points): 75 s on 4 vCPUs (AMD EPYC).", "Together these used 19 vCPU-minutes."]}}